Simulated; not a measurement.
{"formula": "Cd3ZnTe4", "space_group": "P-43m", "property": "core-level shift in X-ray photoemission", "of": {"line": "Te 3d", "reference": "NiTe₂, in space group 164"}, "method": {"name": "r²SCAN without spin–orbit coupling, with a core electron taken out of one atom in a supercell of 32 atoms, and the valence electrons relaxed (ΔSCF). Our own script subtracts the reference crystal's result", "program": "VASP 6.6.1, with our DFT code and pydefect 0.10.1 for a charged supercell's images", "known_error": "In our tests on 31 lines of mostly covalent crystals with a gap and no oxygen or halogen, it missed the measured shifts by 0.3 eV on average, usually too high, and by about 0.9 in diamond, AlN and ZnS, while in ionic oxides most shifts were about 1 eV too high."}, "notes": ["The hole leaves the supercell charged. The screening part includes a correction of +0.27 eV for its periodic images, with the electrons' permittivity of 7.6 that our DFT code gives in r²SCAN.", "Counted from the valence band's top, as the known error's measurements of such crystals are too, a shift tells as much of that top as of the atom's charge. Counted from the Fermi level, as most spectra are, the line would lie higher by up to that top's real distance from the conduction band. The top is r²SCAN's, whose error differs between kinds of state, so a small shift between two crystals with unlike tops may be the functional's.", "If the valence band's top is mainly of the p states of Te, spin–orbit coupling would raise it, and the shift with it, by tenths of an eV.", "A positive shift is a higher binding energy than the reference's. The initial-state part is from the level's depth in the ground state, and the screening part is positive where the hole is screened less well than in the reference. Satellites, vibrations and surfaces are left out.", "The level's depth is from the crystal's own cell, and the screening part from two runs of the supercell with the same settings, with the hole and without. There the hole's atom is a species of its own, and the others may have softer PAW files.", "The reference was calculated at its measured structure.", "The remaining notes are on the crystal's structure and ground state.", "The gap in r²SCAN+rVV10 is typically 20 to 30% too narrow, by our tests.", "With spin–orbit coupling a gap in r²SCAN+rVV10 is usually too narrow, so it needn't be nearer the real one than the gap without."], "structure": {"cell": {"a": 6.406}, "sites": [["Cd", "3c", 0, 0.5, 0.5], ["Zn", "1a", 0, 0, 0], ["Te", "4e", 0.2393, 0.2393, 0.2393]], "relaxed_in": "r²SCAN+rVV10", "starting_structure": "an ordered model of a disordered alloy, made by putting other elements into a structure from the Materials Project or the Crystallography Open Database and relaxing it with the learned potential PET-OMat"}, "values": {"binding_energy_from_the_valence_band_top_eV": 572.08, "binding_energy_shift_eV": -0.54, "initial_state_part_eV": -1.47, "screening_part_eV": 0.93, "counted_from": "the valence band's top", "reference_counted_from": "the Fermi level"}, "ground_state": {"method": "r²SCAN+rVV10", "program": "our DFT code", "energy_above_hull_meV_per_atom": 8, "magnetic_order": "none"}, "run_times": {"this_property": ["Our DFT code, r²SCAN DFPT permittivity and Born charges with their ground state (8 atoms, 5×5×5 k-mesh, 7×7×7 k-mesh for the density and further k-points of its own for the field's response): 44 s on 16 vCPUs (AMD EPYC).", "pydefect, image-charge correction: 2 s on 4 vCPUs (AMD EPYC).", "Its runs, timed or not, include those on its reference."]}}